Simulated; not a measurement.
{"formula": "Cu2Au7Ga2", "space_group": "C2/m", "property": "orbital make-up of the electronic states", "method": {"name": "r²SCAN, with Löwdin's projections of the states", "program": "our DFT code", "known_error": "In our tests on 61 crystals, our DFT code and VASP agreed within 0.05 eV on a centre and 1 point on a share nine times in ten, but another choice of orbitals often changes a share by 10 to 60% of itself, and typically moves a centre by 0.1 eV, or by 0.3 for an early metal's d and 0.7 for a metal's p."}, "notes": ["Our DFT code projects the states on free atoms' orbitals, made orthogonal by Löwdin's method, and our own script averages over energy, so counts and shares are approximate.", "A shell's centre is the mean energy of the middle 80% of its filled states, over all its element's atoms, and its marks are the means around their 10% and 90% points. Its count includes its share of the bonds, so a formally empty shell has one too.", "Energies are from the Fermi level, and states are counted down to −12 eV, or −17 for Ga 4s and Ga 4p. A shell may have gaps between its marks, so its centre is a mean and needn't be a level. Weight in a distant band can pull a mark far out, and the centre too.", "Densities of states are of both spins, and are converged to about 5%, except beside narrow peaks and in dips. Those at the Fermi level are averaged over about 0.1 eV, so beside a steep edge they take in its tail.", "These states are calculated without spin–orbit coupling, which would split Au 5d."], "caution": "Some of these results are doubtful; see the notes after them.", "values": {"filled_shells": {"Cu 3d": {"electrons_per_atom": 9.8, "centre_eV": -2.87, "lower_mark_eV": -4.7, "upper_mark_eV": -2.0}, "Au 5d": {"electrons_per_atom": 9.7, "centre_eV": -4.58, "lower_mark_eV": -6.4, "upper_mark_eV": -2.6}, "Ga 4s": {"electrons_per_atom": 1.4, "centre_eV": -6.76, "lower_mark_eV": -9.6, "upper_mark_eV": -1.3}, "Ga 4p": {"electrons_per_atom": 2.5, "centre_eV": -4.15, "lower_mark_eV": -7.6, "upper_mark_eV": -0.6}}, "states_at_the_fermi_level_per_eV_per_atom": 0.32, "mean_states_per_eV_per_atom_in_ranges_from_the_fermi_level": {"−1.5 to 0 eV": 0.32, "−0.3 to 0 eV": 0.34, "0 to 0.3 eV": 0.3, "0 to 1.5 eV": 0.28}, "shares_at_the_fermi_level_percent": {"Ga 4p": 25, "Au 5d": 20, "Cu 3d": 7, "Ga 4s": 7, "the rest": 41}, "states_at_the_fermi_level_per_eV_per_atom_of_its_element": {"Cu 3d": 0.13, "Au 5d": 0.1, "Ga 4s": 0.13, "Ga 4p": 0.44}}, "structure": {"cell": {"a": 7.801, "b": 8.527, "c": 5.862, "beta": 109.18}, "sites": [["Cu", "4g", 0, 0.2449, 0], ["Au", "2c", 0, 0, 0.5], ["Au", "4i", 0.3941, 0, 0.719], ["Au", "8j", 0.1733, 0.2852, 0.6872], ["Ga", "4i", 0.1811, 0, 0.9899]], "relaxed_in": "r²SCAN", "starting_structure": "a calculated one from the Alexandria database"}, "ground_state": {"method": "r²SCAN", "program": "our DFT code", "energy_above_hull_meV_per_atom": 85, "magnetic_order": "none"}, "notes_on_the_results": {"notes": ["Within 1.5 eV of the Fermi level the density of states, per eV and atom and averaged over about 0.1 eV, is highest (0.40) at the lower end of that range. Within 1.5 eV of the Fermi level it is lowest (0.24) at +0.90 eV.", "The rest of the states lies in shells that aren't named, such as most elements' outer s, or in no orbital, as between the atoms. At the Fermi level it is so large that the named shells are a poor description. Most metals' empty p shells aren't projected on, so their neighbours' counts and shares take in part of that weight."]}, "run_times": {"this_property": ["Our DFT code, r²SCAN single point with density of states (11 atoms, 7×7×7 k-mesh, 12×12×12 k-mesh for the density of states): 31 s on 16 vCPUs (AMD EPYC)."]}}